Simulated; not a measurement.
{"formula": "BaAu2SiSe3S", "space_group": "P1", "property": "large polarons", "method": {"name": "r²SCAN+rVV10, by Fröhlich's model and Feynman's solution of it, from the band masses, the Born charges and the vibrations at Γ, with the response to a field in r²SCAN", "program": "dft", "known_error": "In our tests on six simple semiconductors and halides, the electrons' coupling lay within 20% of the value that follows from measurements in five (listed by Devreese, arXiv:cond-mat/0004497) and was half of it in CuCl (whose measured phonon we took from memory), and holes, edges of d or f bands and compounds of Pb, Bi or Po weren't tested."}, "notes": ["Spin–orbit coupling is left out. Where an edge is made of the levels of Au or Se, other than s levels, it can change that carrier's mass severalfold, and the other values change with the mass.", "Masses are in electron masses, at the polar phonons' energy from each band edge, and α is the Fröhlich coupling. The model leaves out short-range forces, which can trap a carrier whatever its α.", "Here k is in the reciprocal vectors of the cell that is given."], "caution": "Some of these results are doubtful; see the notes after them.", "structure": {"cell": {"a": 6.518, "b": 6.527, "c": 6.517, "alpha": 74.21, "beta": 60.23, "gamma": 60.78}, "sites": [["Ba", "1a", 0, 0, 0], ["Au", "1a", 0.1731, 0.3166, 0.3244], ["Au", "1a", 0.8344, 0.6671, 0.6837], ["Si", "1a", 0.4877, 0.5002, 0.5113], ["Se", "1a", 0.4648, 0.5118, 0.1677], ["Se", "1a", 0.5375, 0.8301, 0.4942], ["Se", "1a", 0.8411, 0.1634, 0.5232], ["S", "1a", 0.1521, 0.4924, 0.8264]], "relaxed_in": "r²SCAN+rVV10", "starting_structure": "a calculated one from the Open Quantum Materials Database"}, "values": {"electron_frohlich_coupling": null, "electron_polaron_binding_meV": null, "electron_polaron_mass_m_e": null, "hole_frohlich_coupling": null, "hole_polaron_binding_meV": null, "hole_polaron_mass_m_e": null, "mean_longitudinal_polar_phonon_meV": null}, "ground_state": {"method": "r²SCAN+rVV10", "program": "dft", "energy_above_hull_meV_per_atom": 46, "magnetic_order": "none"}, "notes_on_the_results": {"notes": ["A polar vibration is so soft that the coupling depends on small errors in the forces. The lowest polar one lies at 29 cm⁻¹, and its kinetic energy is 55% Ba, 21% Au and 20% Se. Adding (2.5 meV)² to the square of each vibration's energy changes the coupling by more than our limit of 8%.", "ε∞ is 6.60 and ε₀ is 12.4, and 1/ε∞ − 1/ε₀, as a mean over directions, is 0.0702. The longitudinal polar modes that screen most lie between 4 and 51 meV. One mean stands for them only roughly. Of all this, only ε∞ counts as a value.", "Electrons, at Γ: the conductivity mass is 0.28, and α uses ⟨√m⟩² = 0.28. Summed over the polar modes, α is 1.36, and with a mean phonon of 12 meV the length √(ħ/2mω) is 33.2 Å. The polaron is bound by 17.0 meV, and its mass is 0.36. None of these numbers for the electrons counts as a value, since they rest on that soft vibration.", "Holes, at the zone-boundary point k = (0, 0.5, 0.5): the conductivity mass is 0.42, and α uses ⟨√m⟩² = 0.49. Summed over the polar modes, α is 1.80, and with a mean phonon of 12 meV the length √(ħ/2mω) is 25.2 Å. The polaron is bound by 22.3 meV, and its mass is 0.65. With the band's anisotropy, the coupling is taken to add to the polaron's mass as α = 2.21 would in a round band. By direction and band, the masses run from about 0.24 to 1.9 or more, so one mass stands for them only roughly. None of these numbers for the holes counts as a value, since they rest on that soft vibration.", "With so narrow a calculated gap, ε∞ and a light band's mass can be far off, and the polarons' values with them.", "The remaining notes are on the crystal's structure and ground state.", "At its size, the gap in r²SCAN+rVV10 is typically 20 to 40% too narrow, by our tests, and can be under half the real one."]}, "run_times": {"this_property": ["r²SCAN+rVV10 finite-difference Γ-point phonons with their ground state (8 atoms, 5×5×5 k-mesh): 3.8 min on 16 vCPUs (AMD EPYC).", "r²SCAN DFPT permittivity and Born charges with their ground state (8 atoms, 5×5×5 k-mesh, further k-points of its own for the field's response): 67 s on 16 vCPUs (AMD EPYC).", "r²SCAN+rVV10 single point with band energies, 2 runs (8 atoms, 5×5×5 k-mesh, bands at 189 k-points): 17 to 22 s each on 16 vCPUs (AMD EPYC).", "Together these used 90 vCPU-minutes."]}}